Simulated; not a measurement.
{"property": "binding of a point defect to a dislocation", "host": "ZnSe", "host_structure": "zinc-blende", "dislocation": "30° Shockley partial", "burgers_vector": "1/6⟨112⟩, 2.31 Å long", "line": "⟨110⟩", "glide_plane": "{111}", "core": "Se core", "form": "a bonding that the learned potential proposed", "defect": "Al in place of Zn", "series": ["Substitutes for Zn, and its vacancy, at the 30° Shockley partial (Se core) in ZnSe, by defect", "Al in place of Zn at the dislocations of ZnSe, by dislocation"], "definition": "The defect's energy in the perfect crystal less that at its best place found at the core, each over the same cell without it, so that a positive value means attraction. The defect is defined by the atoms added and removed, and may take any shape. The main value has the Fermi level at the middle of each method's own gap, and on each side the charge that HSE06 makes stable there, among those found. The cores' own bands keep their filling.", "cell": "A periodic cell of 576 atoms, 16.0 Å long along the line, has two straight dislocations of opposite sign, joined by a ribbon of intrinsic stacking fault. Each lies 19 Å from the nearest other, and the cell was strained to cancel its mean stress, except along the line. The two cores are chemically unlike, and can carry opposite charges, which shifts each one's electrostatic potential. One dislocation takes the defect.", "method": "Plane-wave PAW DFT in our DFT code, at 0 K, with no vibrations or spin–orbit coupling. Every run has a cutoff of 330 eV (the middle of its fade, and below the program's default for many elements), with our DFT code's larger frozen core for Se, and Gaussian smearing of 0.01 eV. r²SCAN relaxed the structures, at its own lattice. The values in HSE06 and a dielectric-dependent r²SCAN hybrid (15.6% exact exchange, which is 1/ε∞ in r²SCAN) are single points on those. Each supercell's energy follows our DFT code's search for lower electronic states, magnetic ones included. The reference is a perfect supercell of 576 atoms with the same length along the line. Forces are under 0.02 eV/Å, at the k-point (¼, ¼, ¼). Charged cells have Kumagai and Oba's correction, with r²SCAN's static permittivity (a mean of 9.5), and the two cells are aligned by the potential at the atoms farthest from the cores. A charge counts only where our own test finds its carriers bound to the defect, and not spread through the cell or along a core. A carrier that only a hybrid's own relaxation would trap is missed.", "search": "At the core the learned potential PET-MAD made 62 relaxations, from unlike sites and from random leaps. At each charge of the main search another learned potential relaxed 42 starts. DFT relaxed 13 structures: the lowest of those and some sites picked for their strain or bonding, and at other charges its own lowest and some with a bond opened. The perfect crystal was searched likewise, with 3 in DFT.", "known_errors": "This kind of calculation missed its small check against measurements. In Si, r²SCAN binds neutral O 44% and neutral B 90% more strongly than measured, and neutral Au 53% more weakly, though measurements average over sites. A weaker check of sites, mostly against images of nitride alloys, passed with 9 of 10: in eight cases in GaN, AlN and diamond (four from one experiment) r²SCAN puts the solute on the observed side of the core, as its size alone would, and in GaN it picks the dislocation that gathers more Al, but not the one that gathers more Mg. Binding energies in other hosts, and the charge levels, are unchecked. In 15 repeats, a cell with 1.8 times the atoms changed r²SCAN's binding by 0.025 eV (3%) on average, and by up to 0.08 eV (20%) for a charged dopant in GaAs. In 5, a longer line changed it by 0.016 eV (1%) on average. In 29 random cases, two searches from different seeds, one twice as wide and neither with exchanges of atoms, gave main values within 0.05 eV in 25. For a vacancy and an interstitial in SiC they differed by 0.6 and 0.7 eV (19 and 66%). In 6 cases the energy at some charge differed by over 0.1 eV, so the other charges and the levels are less sure. On 67 bindings in 14 semiconductors, r²SCAN in VASP differed by 0.024 eV (2%) on average, and at most by 0.18 eV (43%), for Cu in InP. That leaves out five in which VASP ended in another spin state, and those in which it gave no value. In 58 tests of r²SCAN, PBEsol and RPBE on small cells, these settings gave forces within 0.5% of those at 600 eV with the default cores.", "doubts": ["A charged defect's binding here includes the electrostatic potential of a charged line, which depends on the distance to the other core, and in a real crystal on its screening."], "charge": {"at_the_core": 1, "in_the_perfect_crystal": 1}, "binding_energy_eV": {"r²SCAN": 0.73, "HSE06": 0.77, "dielectric-dependent r²SCAN hybrid": 0.78}, "agreement": "All find attraction. They span 0.05 eV, or 7% of their mean size.", "by_charge": {"+1": {"r²SCAN at the core": "4 Se at 2.36–2.50 Å, 0.0 μB", "r²SCAN in the perfect crystal": "4 Se at 2.41–2.42 Å, 0.0 μB", "binding_eV": {"r²SCAN": 0.73, "HSE06": 0.77}}, "0": {"r²SCAN at the core": "leaves electrons in a band", "r²SCAN in the perfect crystal": "leaves electrons in a band"}, "−1": {"r²SCAN at the core": "leaves electrons in a band", "r²SCAN in the perfect crystal": "leaves electrons in a band"}}, "charge_levels": {"about": "Transitions between the charges that count, in eV above the perfect crystal's valence edge, so with no shallow, hydrogen-like ones. HSE06 has only the charges that r²SCAN makes stable, or nearly so, in or near its gap, at the core or in the crystal. The core's are given only within the window in which the clean core stays neutral, as judged by the clean array's bands and by opening or forming a bond to trap two carriers, with like trials of one. Here it's narrowed by a deeper trap, which separate runs found by relaxing a guest's charged form without the guest.", "r²SCAN": {"crystal's_gap": 1.88, "in_the_perfect_crystal": "none found", "window": [0.73, 1.77], "at_the_core": "none found", "binding_eV_with_the_Fermi_level_at_the_window's_ends": [0.73, 0.73]}, "HSE06": {"crystal's_gap": 2.42, "in_the_perfect_crystal": "none found", "window": [1.09, 2.31], "at_the_core": "none found", "binding_eV_with_the_Fermi_level_at_the_window's_ends": [0.77, 0.77]}}, "by_place": {"about": "r²SCAN's binding at each unlike place that it relaxed, with the charge +1 there and in the perfect crystal.", "columns": ["x from the core's middle (Å)", "y", "the clean site's volume (% over the crystal's)", "nearest atoms", "binding (eV)"], "rows": [[-0.5, 0.4, -2.2, "4 Se at 2.36–2.50 Å", 0.73], [-0.5, 0.4, -2.1, "4 Se at 2.36–2.50 Å", 0.69], [1.5, -2.8, -0.7, "4 Se at 2.33–2.45 Å", 0.65], [-0.6, 0.4, -2.2, "4 Se at 2.36–2.48 Å", 0.65], [0.2, 0.4, -2.1, "4 Se at 2.36–2.49 Å", 0.64], [2.1, 3.7, 4.1, "4 Se at 2.41–2.46 Å", 0.2], [10.8, -9.3, 0.0, "4 Se at 2.41–2.42 Å", 0.0, "between the dislocations"]]}, "structures_in_r²SCAN": {"about": "Of the main states. Atoms are given in Å from the guest, with z along the line, and at the core y normal to {111}. The crystal's nearest neighbours are 2.45 Å apart. A Löwdin charge depends on its basis, and suits only a comparison of the two places.", "clean_core": {"period_ang": 8.01, "in_8.01_ang_of_line": {"rings_of_3_4_5_or_7_atoms": {"4": 1}, "atoms_without_their_four_usual_neighbours": {"Se bonded to 3 Zn": 2}}, "shortest_and_longest_bonds_ang": {"Zn–Se": [2.36, 2.58]}, "least_and_greatest_bond_angle_deg": [85, 134]}, "at_the_core": {"ang_from_the_core's_middle": 0.7, "side": "level with its middle", "clean_site's_Voronoi_volume_percent_over_the_crystal's": -2.2, "clean_site's_neighbours": {"Se": 4}, "electron's_potential_energy_at_the_clean_site_over_the_far_atoms'_eV": 0.67, "nearest_atoms": "4 Se at 2.36–2.50 Å", "ang_off_its_site": 0.17, "host_atoms_that_moved_over_0.3_bonds": 1, "Lowdin_charge_e": 0.51, "moment_added_to_the_cell_muB": 0.0, "charge_correction_eV": 0.08, "atoms": ["Al 0.00 0.00 0.00", "Se 1.96 -0.84 -1.00", "Se -1.25 -0.73 1.88", "Se 0.30 2.43 0.36", "Se -1.28 -0.67 -2.05", "Se 1.93 -0.78 2.95", "Zn -1.36 -3.15 1.70", "Zn -0.91 3.34 -1.66", "Zn 2.07 -3.21 -0.54", "Zn 0.10 0.09 -3.96", "Zn -3.50 0.12 1.92", "Se -0.22 -4.04 -0.29", "Zn -1.33 -3.16 -2.25", "Zn -3.56 0.17 -2.02", "Zn -0.85 3.20 2.44", "Zn 4.17 0.10 -0.91", "Zn 2.72 3.26 0.65"]}, "in_the_perfect_crystal": {"nearest_atoms": "4 Se at 2.41–2.42 Å", "ang_off_its_site": 0.0, "host_atoms_that_moved_over_0.3_bonds": 0, "Lowdin_charge_e": 0.51, "moment_added_to_the_cell_muB": 0.0, "charge_correction_eV": 0.08, "atoms": ["Al 0.00 0.00 0.00", "Se 0.00 2.41 0.00", "Se -2.28 -0.81 0.00", "Se 1.14 -0.81 -1.97", "Se 1.14 -0.80 1.97", "Zn 3.51 0.02 -1.99", "Zn 3.51 0.02 1.99", "Zn -1.18 3.28 -2.04", "Zn -3.48 0.02 -2.04", "Zn 1.15 -3.32 -1.99", "Zn -3.48 0.02 2.05", "Zn -1.18 3.28 2.05", "Zn 1.15 -3.32 1.99", "Zn 2.36 3.28 0.00", "Zn -0.03 0.02 -4.04", "Zn -2.30 -3.32 0.00", "Zn -0.03 0.02 4.04"]}}, "run_times": ["r²SCAN relaxation of the host alone in the dipole's cell, with a search for lower electronic states, in our DFT code (576 atoms): 45 s on one H100.", "a search of a defect's sites and shapes, with the learned potential PET-MAD, 2 runs (576 atoms): 140 to 206 s each on 16 vCPUs (Intel Xeon).", "r²SCAN relaxation of the defect in the dipole's cell, with a search for lower electronic states, in our DFT code, 13 runs (576 atoms): 43 to 61 s each on one H100.", "relaxations with a learned potential, and not DFT, 6 runs (576 atoms): 5 to 10 s each on one shared H100.", "r²SCAN relaxation of the host after the guest has left, in the dipole's cell, with a search for lower electronic states, in our DFT code, 2 runs (576 atoms): 45 to 54 s each on one H100.", "HSE06 single point of the defect in the dipole's cell, with a search for lower electronic states, in our DFT code, 2 runs (576 atoms): 101 to 103 s each on one H100.", "HSE06 single point of the host alone in the dipole's cell, with a search for lower electronic states, in our DFT code (576 atoms): 102 s on one H100.", "r²SCAN relaxation of carriers that the clean core traps, in the dipole's cell, with a search for lower electronic states, in our DFT code, 7 runs (576 atoms): 47 to 299 s each on one H100.", "HSE06 single point of carriers that the clean core traps, in the dipole's cell, with a search for lower electronic states, in our DFT code, 3 runs (576 atoms): 99 to 110 s each on one H100.", "dielectric-dependent r²SCAN hybrid single point of the defect in the dipole's cell, with a search for lower electronic states, in our DFT code (576 atoms): 140 s on one H100.", "dielectric-dependent r²SCAN hybrid single point of the host alone in the dipole's cell, with a search for lower electronic states, in our DFT code (576 atoms): 134 s on one H100.", "r²SCAN relaxation of the host alone in the perfect supercell, with a search for lower electronic states, in our DFT code (576 atoms): 46 s on one H100.", "r²SCAN relaxation of the defect in the perfect supercell, with a search for lower electronic states, in our DFT code, 3 runs (576 atoms): 43 to 72 s each on one H100.", "HSE06 single point of the defect in the perfect supercell, with a search for lower electronic states, in our DFT code (576 atoms): 99 s on one H100.", "HSE06 single point of the host alone in the perfect supercell, with a search for lower electronic states, in our DFT code (576 atoms): 96 s on one H100.", "dielectric-dependent r²SCAN hybrid single point of the defect in the perfect supercell, with a search for lower electronic states, in our DFT code (576 atoms): 139 s on one H100.", "dielectric-dependent r²SCAN hybrid single point of the host alone in the perfect supercell, with a search for lower electronic states, in our DFT code (576 atoms): 143 s on one H100."]}